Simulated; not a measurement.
{"formula": "LiFe(SeO3)2", "space_group": "I-42d", "property": "dielectric response", "method": {"name": "r²SCAN+U (U = 2.5 eV on Fe) finite displacements for the vibrations and the Born charges, by forces and Berry phases, and HSE06 perturbation theory for the electronic permittivity, at 0 K, in its magnetic order", "program": "dft", "known_error": "In our tests of this method on magnetic insulators in which HSE06 gave a value, most of them with a U, the electronic permittivity was typically 5% from the measured one (12 crystals, whose mean errors reached 10%), and the static one typically 7% (15, many measured at room temperature, whose mean errors reached 21%)."}, "notes": ["Perturbation theory here doesn't take r²SCAN with spin, so the electronic permittivity is HSE06's, on the same structure.", "The indices and the reflectance, at normal incidence, hold well below the gap and above the vibrations, and the polarisability is by Clausius and Mossotti's relation. A single permittivity is a mean over directions, and the single index and the reflectance follow from the mean electronic permittivity. The principal indices are listed lowest first, and the birefringence is their spread.", "Tensors have x along a and y in the plane of a and b, and a Born tensor is that of the atom at its site's listed position, with a row for each direction of the field. An element's sites are numbered in the structure's order.", "The listed frequencies are harmonic, at Γ and transverse, with each degenerate set given once. Stability away from Γ wasn't calculated.", "The static permittivity is for a cell that keeps its shape, so it leaves out any part from a piezoelectric strain.", "The remaining notes are on the crystal's structure and ground state.", "In our tests on oxides, the gap in r²SCAN with a U missed measured ones by 0.5 eV on average, and was about as often too wide as too narrow.", "r²SCAN+U can choose the wrong magnetic order, or give one to a crystal that really has none."], "values": {"static_permittivity": 8.65, "electronic_permittivity": 3.38, "ionic_permittivity": 5.27, "refractive_index": 1.84, "principal_refractive_indices": [1.818, 1.818, 1.879], "birefringence": 0.06, "reflectance_below_the_gap": 0.087, "electronic_polarisability_Å3_per_formula_unit": 15.1, "static_permittivity_tensor": [[8.19, 0, 0], [0, 8.19, 0], [0, 0, 9.57]], "electronic_permittivity_tensor": [[3.31, 0, 0], [0, 3.31, 0], [0, 0, 3.53]], "born_charges_e": [{"site": "Li", "mean": 1.06, "tensor": [[1.31, 0, 0], [0, 0.84, -0.2], [0, 0.06, 1.01]]}, {"site": "Fe", "mean": 4.17, "tensor": [[3.93, 0, 0], [0, 4.29, -1.25], [0, 0.89, 4.29]]}, {"site": "Se", "mean": 2.93, "tensor": [[4.06, 0.17, 0.67], [0, 1.38, -0.28], [-0.53, -0.16, 3.35]]}, {"site": "O1", "mean": -1.83, "tensor": [[-1.73, 0.25, 0.98], [-0.06, -0.88, -0.03], [0.59, -0.45, -2.88]]}, {"site": "O2", "mean": -1.92, "tensor": [[-3.67, 0.94, 0.08], [0.17, -0.91, -0.08], [0.14, -0.14, -1.18]]}, {"site": "O3", "mean": -1.79, "tensor": [[-2.22, 0.71, -0.94], [0.18, -1.21, 0.14], [-1.26, 0.44, -1.94]]}], "infrared_active_frequencies_cm-1": [43, 89, 90, 113, 121, 135, 139, 141, 177, 187, 191, 210, 218, 228, 236, 244, 260, 266, 269, 286, 299, 302, 313, 402, 403, 413, 441, 442, 451, 453, 464, 472, 482, 503, 518, 669, 674, 692, 698, 710, 793, 815, 827, 842], "permittivity_that_each_adds": [0.03, 0.04, 0.04, 0.09, 0.0, 0.33, 0.03, 0.01, 0.02, 0.05, 0.01, 0.03, 0.5, 0.02, 0.18, 0.09, 0.0, 0.13, 0.14, 0.43, 0.55, 0.46, 0.18, 0.05, 0.01, 0.11, 0.0, 0.04, 0.12, 0.08, 0.01, 0.49, 0.0, 0.03, 0.01, 0.0, 0.37, 0.13, 0.05, 0.39, 0.0, 0.0, 0.02, 0.0], "other_optical_frequencies_cm-1": [56, 83, 84, 98, 122, 129, 129, 143, 148, 152, 164, 190, 194, 200, 221, 221, 230, 251, 269, 290, 306, 313, 332, 397, 403, 436, 449, 451, 452, 465, 467, 482, 504, 506, 507, 680, 683, 701, 702, 715, 807, 831, 842, 849], "highest_polar_longitudinal_frequency_cm-1": 851}, "structure": {"cell": {"a": 10.696, "c": 9.999}, "sites": [["Li", "8d", 0.0648, 0.25, 0.125], ["Fe", "8d", 0.7886, 0.25, 0.125], ["Se", "16e", 0.0541, 0.7253, 0.8403], ["O", "16e", 0.0701, 0.7094, 0.2543], ["O", "16e", 0.0814, 0.2084, 0.7901], ["O", "16e", 0.1592, 0.6828, 0.4949]], "relaxed_in": "r²SCAN+U (U = 2.5 eV on Fe)", "starting_structure": "a calculated one from the Materials Project"}, "ground_state": {"method": "r²SCAN+U", "program": "dft", "energy_above_hull_meV_per_atom": 0, "magnetic_order": "antiferromagnetic"}, "notes_on_the_results": {"notes": ["Of the 5.27 that the ions add to the mean permittivity, 0.55 comes from the vibration at 299 cm⁻¹ (kinetic energy 67% O and 25% Fe), 0.50 from that at 218 cm⁻¹ (74% O and 11% Fe) and 0.49 from that at 472 cm⁻¹ (56% O and 34% Li). The lowest vibration that adds 0.1 or more is at 135 cm⁻¹ (61% Se and 33% O), and adds 0.33. The polar vibrations' mean frequency, weighted by what each adds and taken over inverse squares, is 257 cm⁻¹. That leaves out those under 90 cm⁻¹, which together add only 0.07.", "The lowest optical vibration's kinetic energy is 59% Se and 39% O, and the highest one's 86% O and 13% Se.", "For comparison, the crystal was relaxed again and calculated wholly in PBEsol, with a U of 3.5 eV on Fe. Its volume there is the same. Its gap on the k-mesh is then 2.23 eV. That gives a mean electronic permittivity of 4.06 and a static one of 10.2, with the lowest vibration at 40 cm⁻¹. That relaxation, and any run in PBEsol with phonons or Berry phases, count in this record's times, but not in its values."]}, "run_times": {"this_property": ["r²SCAN+U finite-difference Γ-point phonons with their ground state (40 atoms, 3×3×3 k-mesh, spin-polarised): 27 min on 16 vCPUs (Intel Xeon).", "r²SCAN+U single point with Berry-phase polarisation, 31 runs (40 atoms, 4×4×4 k-mesh, spin-polarised): 40 s to 3.6 min each on 16 vCPUs (Intel Xeon), summing to 67 min.", "HSE06 single point (40 atoms, 2×2×2 k-mesh, spin-polarised): 2.6 min on 16 vCPUs (Intel Xeon).", "HSE06 DFPT permittivity and Born charges with their ground state (40 atoms, 2×2×2 k-mesh, further k-points of its own for the field's response, spin-polarised): 11 min on 32 vCPUs (Intel Xeon).", "PBEsol+U single point (40 atoms, 3×3×3 k-mesh, spin-polarised): 74 s on 4 vCPUs (Intel Xeon).", "PBEsol+U single point (40 atoms, 4×4×4 k-mesh, spin-polarised): 54 s on 16 vCPUs (Intel Xeon).", "PBEsol+U relaxation (40 atoms, 3×3×3 k-mesh, spin-polarised, 6 steps): 60 s on 16 vCPUs (Intel Xeon).", "PBEsol+U single point with band energies, 2 runs (40 atoms, 4×4×4 k-mesh, spin-polarised): 65 s (bands at 22 k-points) and 2.1 min (bands at 37 k-points) on 16 vCPUs (Intel Xeon).", "PBEsol+U DFPT Γ-point phonons, permittivity and Born charges with their ground state (40 atoms, 3×3×3 k-mesh, further k-points of its own for the field's response, spin-polarised): 10 min on 16 vCPUs (Intel Xeon).", "Together these used 36 vCPU-hours."]}}